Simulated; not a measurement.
{"formula": "Rb3DySc2Te6", "space_group": "C2/m", "property": "Bader charges", "method": {"name": "r²SCAN+rVV10, with Bader's analysis of the density", "program": "our DFT code", "known_error": "In our tests on ten compounds of lanthanides with 4f in the core, our DFT code's charge on the lanthanide was 0.03 to 0.08 e higher than VASP's, and no other element's differed by more."}, "notes": ["A Bader charge is not an oxidation state: in a salt it's usually smaller, and in an alloy it also counts how the atoms share the space.", "Our own script averages the atoms' charges, and gives any maximum of the density on a bond between two like atoms of a non-metal or metalloid to those atoms.", "The values leave out spin–orbit coupling.", "The remaining notes are on the crystal's structure and ground state.", "Dy is calculated as trivalent, with its 4f electrons held in the core, so their moment and levels are left out. Its PAW file is pslibrary's, regenerated with an added f projector that was set by agreement with VASP.", "The ground state leaves out spin–orbit coupling, which may narrow its gap.", "The gap in r²SCAN+rVV10 is typically 20 to 30% too narrow, by our tests."], "values": {"mean_charges_e": {"Rb": 0.77, "Dy": 1.79, "Sc": 1.73, "Te": -1.26}, "mean_basin_volumes_Å3": {"Rb": 29.3, "Dy": 17.9, "Sc": 12.2, "Te": 47.5}}, "structure": {"cell": {"a": 7.555, "b": 13.083, "c": 8.775, "beta": 106.69}, "sites": [["Rb", "2a", 0, 0, 0], ["Rb", "4g", 0, 0.3372, 0], ["Dy", "2d", 0, 0.5, 0.5], ["Sc", "4h", 0, 0.1672, 0.5], ["Te", "4i", 0.2203, 0, 0.6936], ["Te", "8j", 0.2373, 0.3279, 0.6953]], "relaxed_in": "r²SCAN+rVV10", "starting_structure": "a calculated one from the Alexandria database"}, "ground_state": {"method": "r²SCAN+rVV10", "program": "our DFT code", "energy_above_hull_meV_per_atom": 4, "magnetic_order_without_4f_moments": "none"}, "run_times": {"this_property": ["Our DFT code, r²SCAN+rVV10 single point with Bader charges (12 atoms, 100 k-points): 15 s on 16 vCPUs (Intel Xeon)."]}}